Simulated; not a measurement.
{"formula": "Ba2GaAl7", "space_group": "P-4m2", "property": "optical response and colour of a metal", "method": {"name": "r²SCAN", "program": "dft", "known_error": "In our tests on 21 metals, its reflectance near 633 nm missed the measured one by 4 percentage points in the median, but by 19 to 28 in copper, TiN and AuAl₂, and in an earlier test by 38 in VN."}, "notes": ["The spectrum is that of independent particles, without local fields or spin–orbit coupling. The free electrons' damping isn't calculated, but taken as 0.1 eV. The transitions between bands are smeared by 0.1 eV, and their lifetimes, which would smooth peaks and dips, are left out.", "A reflectance is a flat surface's at normal incidence, and the colour is that of its mirror reflection in daylight. They and ε are means over polarisations. The film is free-standing and has that mean ε, and the sunlight is AM1.5G. The sphere is far smaller than the wavelength, and a value for a range is a mean over photon energy.", "The lowest plasmon is taken as the first energy at which ε₁ rises through zero with an ε₂ under 2, or under 5 if that zero is sharp. The strongest peak of energy loss can lie far higher. Over 8 eV ε₁ often grazes zero, so the plasmon can be many eV wide, and another zero could have counted. Its energy hasn't been tested against measurement."], "values": {"unscreened_plasma_energy_of_free_electrons_eV": 3.73, "least_unscreened_plasma_energy_over_polarisations_eV": 1.96, "polarisation_of_plasmon_and_onset": "across c", "lowest_plasmon_eV": 11.85, "interband_onset_eV": null, "reflectance_percent": {"450 nm": 65, "550 nm": 61, "633 nm": 60, "650 nm": 59}, "permittivity_at_633_nm": {"ε1": 4.0, "ε2": 33}, "interband_ε2": {"0.5 eV": 27, "0.75 eV": 27, "1 eV": 22, "1.25 eV": 22, "1.5 eV": 23, "2 eV": 32, "3 eV": 17, "5 eV": 4.3}, "colour_CIELAB": {"L*": 82, "a*": 0, "b*": -4, "C*": 4}, "sunlight_absorbed_by_an_opaque_piece_percent": 40, "daylight_through_a_10_nm_film_percent": 13, "width_of_hyperbolic_range_eV": 0.0, "absorption_of_a_small_sphere_in_water_um2_per_um3": {"400 to 700 nm": 9.8, "700 to 1350 nm": 4.6}, "mean_interband_ε2_from_800_to_2500_nm": 24}, "structure": {"cell": {"a": 4.574, "c": 11.247}, "sites": [["Ba", "2g", 0, 0.5, 0.2479], ["Ga", "1a", 0, 0, 0], ["Al", "1b", 0.5, 0.5, 0], ["Al", "1c", 0.5, 0.5, 0.5], ["Al", "1d", 0, 0, 0.5], ["Al", "2g", 0, 0.5, 0.6319], ["Al", "2g", 0, 0.5, 0.872]], "relaxed_in": "r²SCAN", "starting_structure": "a calculated one from the Alexandria database"}, "ground_state": {"method": "r²SCAN", "program": "dft", "energy_above_hull_meV_per_atom": 16, "magnetic_order": "none"}, "notes_on_the_results": {"notes": ["The free electrons' plasma energy is 3.73 eV (4.4 across c and 2.0 along c). The plasmon is given for light polarised across c, where the crystal conducts best. That polarisation's ε₁ first rises through zero at 1.29 eV, but with an ε₂ of 20 that is too damped to count as a plasmon. The lowest zero that is sharp, or has little loss, is the plasmon at 11.85 eV.", "Up to 8 eV, the mean ε₂ of the transitions between bands has a local peak of 33 at 1.9 eV. For light polarised across c, the ε₂ of the transitions between bands is already over 1 at 0.3 eV, the lowest energy that is looked at, so no onset is given. A clear window, in which it stays under 1 just above the plasmon, is looked for only where the plasmon lies under 5 eV.", "Between 0.5 and 5 eV, a small sphere of it in water absorbs with its most prominent peak at 1.36 eV, where its cross-section for each volume is 5.5 μm² per μm³ and ε is 2.7 + 19i for the polarisation that absorbs most. By 5 eV that cross-section has risen further, to 103. The sphere's plasmon needs ε₁ near −3.5 and a small ε₂.", "From 0.39 eV to 1.29 eV, ε₁ is negative for one polarisation and positive for another, and that is the widest of several such stretches. But to count as hyperbolic it has to be larger in size than ε₂ in both, and no such range is 0.05 eV wide. Within that stretch it comes nearest at 0.71 eV, where ε is −32 + 36i across c and 19 + 21i along c."]}, "run_times": {"this_property": ["r²SCAN single point with independent-particle optics (10 atoms, 256 k-points, 128-point k-mesh for the optics, 105 bands, k·p interpolation between the k-points): 71 s on 4 vCPUs (AMD EPYC)."]}}